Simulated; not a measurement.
{"formula": "NaLiCd2Cl6", "space_group": "R3", "property": "effective masses", "method": {"name": "r²SCAN without spin–orbit coupling or phonons, as the bare bands' conductivity masses, averaged over each edge's carriers at 300 K", "program": "The DFT code and BoltzTraP2 26.3.1", "known_error": "We have no test on bands as narrow as its holes', whose masses depend strongly on the functional, and whose real carriers often hop as small polarons, while in our tests the electrons' masses of 12 semiconductors were 8% off HSE06's."}, "notes": ["A carrier's mass is the harmonic mean over directions.", "The distance to the next band is the least at one k-point, among the states within 0.1 eV of the edge.", "Coordinates of k are in the reciprocal axes of the conventional cell.", "The remaining notes are on the crystal's structure and ground state.", "The gap of a halide in r²SCAN is typically 25 to 35% too narrow, by our tests."], "values": {"electron_mass_mₑ": 0.46, "electron_masses_by_direction_mₑ": {"in the ab plane": 0.48, "along c": 0.42}, "electron_density_of_states_mass_mₑ": 0.45, "effective_density_of_conduction_states_at_300_K_per_cm3": 7.6e+18, "conduction_bottom_at": "Γ", "distance_to_the_next_conduction_band_eV": 2.8, "hole_mass_mₑ": 4.5, "hole_masses_by_direction_mₑ": {"in the ab plane": 5.0, "along c": 3.8}, "hole_density_of_states_mass_mₑ": 17, "effective_density_of_valence_states_at_300_K_per_cm3": 1.7e+21, "valence_top_at": "zone-boundary point k = (0, 0.5, 1)", "distance_to_the_next_valence_band_eV": 0.0}, "structure": {"cell": {"a": 6.655, "c": 18.063}, "sites": [["Na", "3a", 0, 0, 0], ["Li", "3a", 0, 0, 0.494], ["Cd", "3a", 0, 0, 0.2983], ["Cd", "3a", 0, 0, 0.8027], ["Cl", "9b", 0.016, 0.3474, 0.5626], ["Cl", "9b", 0.0162, 0.7078, 0.3997]], "relaxed_in": "r²SCAN", "starting_structure": "a calculated one from the Alexandria database"}, "ground_state": {"method": "r²SCAN", "program": "dft", "energy_above_hull_meV_per_atom": 22, "magnetic_order": "none"}, "run_times": {"this_property": ["r²SCAN single point with band energies, 3 runs (10 atoms, 50 k-points): from 9 s (bands at 3 k-points) to 17 s (bands at 43 k-points) on 4 vCPUs (Intel Xeon), summing to 35 s.", "r²SCAN single point with band energies, 4 runs (10 atoms, 50 k-points): from 8 s (bands at 320 k-points) to 32 s (bands at 269 k-points) on 16 vCPUs, summing to 88 s.", "BoltzTraP2, band interpolation and Boltzmann transport (10 atoms, 8 bands, 564 irreducible k-points): 28 s on 4 vCPUs (AMD EPYC).", "Together these used 28 vCPU-minutes."]}}